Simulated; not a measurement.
{"formula": "AlWO4", "space_group": "Cmmm", "property": "a calculation that gave no result", "of": {"calculation": "a search for hops in a learned potential", "settings": {"ion": "O", "by": "interstitial"}}, "method": {"name": "a search for hops in a learned potential, for the crystal as relaxed in r²SCAN+U (U = 3 eV on W)", "program": "UPET 0.3.1, and the DFT code"}, "notes": ["The remaining notes are on the crystal's structure and ground state.", "A measured crystal that otherwise matches it is reported with a distortion to a lower symmetry, which the calculated one lacks.", "The gap in r²SCAN+U may be too narrow, but a U on Mo or W can also open a gap in a crystal that is really a metal.", "The magnetic orders were compared without spin–orbit coupling, which is strong on W, and can change which is lowest.", "r²SCAN+U can choose the wrong magnetic order, or give one to a crystal that really has none.", "A U can give moments to a compound with one d electron that really has none, as it does the metal SrVO₃, and VO₂, whose ions really pair."], "caution": "The crystal's structure or ground state is in some doubt; see the notes after the results.", "structure": {"cell": {"a": 6.304, "b": 6.469, "c": 2.96}, "sites": [["Al", "2a", 0, 0, 0], ["W", "2c", 0.5, 0, 0.5], ["O", "4h", 0.1973, 0, 0.5], ["O", "4i", 0, 0.2906, 0]], "relaxed_in": "r²SCAN+U (U = 3 eV on W)", "starting_structure": "a calculated one from the Materials Project"}, "ground_state": {"method": "r²SCAN+U", "program": "dft", "energy_above_hull_meV_per_atom": 7, "magnetic_order": "antiferromagnetic"}, "notes_on_the_results": {"notes": ["No barrier is given for interstitial O, since the search in the learned potential failed to reach the saddle of a hop that may decide the barrier. So DFT had no sound path to calculate. The search ran in the learned potential PET-OMat, in a supercell of 72 atoms that repeats every 9.0 Å, with the crystal's lattice held. The interstitial and its saddles were then relaxed again in a cell of 288 atoms (12.9 Å), whose energies are given. The potential has no notion of charge. The interstitial can rest in several forms. Form A is at (0.21, 0.08, 0.33), with 1 Al at 1.86 Å, 1 W at 2.05 Å and 1 O at 1.44 Å. Form B, which is 0.42 eV higher, is at (0.31, 0.29, 0.29), with 1 Al at 1.95 Å and 2 W at 1.95 to 2.28 Å. Form C, which is 0.70 eV higher, is at (0.37, 0.19, 0.00), with 2 W at 2.09 Å and 1 O at 1.46 Å. Energies are counted from the interstitial's lowest form. The interstitial's lowest hops are one from form A to form A, of 0.72 Å, with its saddle at 0.47 eV; one from form C to form C, in which 2 atoms move together, by 0.83 and 0.83 Å, at 0.72 eV; another from form A to form A, of 0.72 Å, at 0.77 eV; one from form B to form B, of 1.22 Å along c, at 0.78 eV; one from form A to form C, in which 2 atoms move together, by 2.24 and 0.83 Å, at 1.37 eV. Of 23 candidate hops, 8 were followed to a saddle. As the potential relaxes them, without DFT, the hops that it followed to a saddle cross the crystal along c at 1.37 eV, which is at best an upper limit. That figure doesn't count as a value. Halfway along, and roughly relaxed by the potential in the smaller cell, one hop whose saddle wasn't reached lies at 0.16 eV (though its saddle is probably over 0.48). The search broke down there, so that is no result. Its band had its highest image at 64.87 eV when given up, which is no result either. Every barrier, place, length and energy here, but the perfect crystal's, comes from structures that the learned potential relaxed and DFT didn't. Fixed settings of the search for hops, unless a run says otherwise: BFGS relaxes the defect's forms to 0.015 eV/Å or for 150 steps, whichever comes first. Each hop is first relaxed halfway along, in up to 5 of the roomiest ways past the atoms in between. Only hops that may bear on a barrier, and a few more, get a band, by one of those ways. Another way gets one only if its middle lies below that band's top, so a lower way can be missed. A band starts with 5 to 9 images between its ends, and has springs of 1 eV/Å² and the improved tangent. FIRE moves it to 0.3 eV/Å or for 25 steps, and then, with its top image climbing and looser limits for the others, to 0.04 eV/Å or for 80 steps. A band that passes a resting place is split there. A top image that hasn't settled is then moved on its own, by BFGS. A hop is given up if its ends relax to other places, if over 0.12 eV/Å is left on its top image, or if an atom jumps over 2.2 Å between images. In a larger cell BFGS relaxes each form and saddle to 0.01 eV/Å or for 110 steps, with a saddle kept from moving along its band. Any band still running 120 minutes into the search is stopped, and so is any relaxation at 180 minutes. Within one search, any second potential only recalculates the energies, with no atom moved, and its figures aren't given here.", "The remaining notes are on the crystal's structure and ground state.", "The crystal lies 7 meV per atom above another structure of this formula, a measured one (COD 1544388) in space group C2/m.", "A U works against bonds between atoms of Mo or W, and favours moments in their place: in our tests with r²SCAN, it removed the pairs of MoO₂'s measured structure, and took the real La₂Mo₂O₇ from 9 to 67 meV per atom above the hull. Here such atoms have moments and lie near enough to bond, so those moments, the structure and any gap may be false, and the crystal may seem more stable than it is."]}, "run_times": {"this_calculation": ["The learned potential PET-OMat, relaxations and nudged elastic bands for an interstitial's hops, then single points of the smaller cell in MACE-MPA-0 (73 atoms, at least 8 paths, minima and saddles relaxed again with 289 atoms): 20 min on 16 vCPUs (Intel Xeon)."]}}